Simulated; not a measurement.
{"formula": "Nb4CoSi", "space_group": "P4/mcc", "property": "surface energy and work function", "of": {"face": "(1 0 0)", "termination": "half a plane of Si, with Nb at 1.04 Å beneath it as cut"}, "method": {"name": "r²SCAN on a slab", "program": "dft", "known_error": "In our r²SCAN tests, work functions were 0.2 eV too low on average and up to 0.7 (37 faces of 16 crystals), and five elements' mean surface energies within 21% of measurement; compounds' are untested."}, "notes": ["The surface stress is rough: in our test on one face of a metal, it went from 0.8 to 1.9 N/m with the mesh and the thickness.", "The cut leaves half of one plane on each side, and a face that ends in a whole plane can have very different values.", "The cut breaks 32.3 Nb–Nb (2.80 to 3.38 Å) and 25.9 Nb–Si (2.70 Å) bonds per nm², for the two new faces together.", "The slab is bare and stoichiometric. A learned potential (PET-OMat) chose its cut and starting positions, from which r²SCAN relaxed it. A reconstruction may have been missed, and no other thickness was tried.", "The remaining notes are on the crystal's structure and ground state.", "r²SCAN puts the magnetic metals Cr, Fe and Co too low in energy beside many of their compounds, so one that has been made can seem unstable, most of all where that element is among its competing phases."], "structure": {"cell": {"a": 6.184, "c": 4.999}, "sites": [["Nb", "8m", 0.1519, 0.3324, 0], ["Co", "2a", 0, 0, 0.25], ["Si", "2c", 0.5, 0.5, 0.25]], "relaxed_in": "r²SCAN", "starting_structure": "a calculated one from the Materials Project", "slab": {"atoms": 48, "thickness_A": 12.4, "surface_cell": {"a": 5.0, "b": 12.37, "gamma": 90.0}}}, "values": {"surface_energy_J_per_m2": 2.8, "work_function_eV": 4.31, "tensile_surface_stress_averaged_over_directions_N_per_m": 3.0, "outer_atoms_move_out_from_slab_middle_A": {"Si": -0.07}}, "ground_state": {"method": "r²SCAN", "program": "dft", "energy_above_hull_meV_per_atom": 25, "magnetic_order": "none"}, "notes_on_the_results": {"notes": ["Another cut of this face gives 2.82 J/m², as the mean of its two sides."]}, "run_times": {"this_property": ["The learned potential PET-OMat, first guess at the structure, which DFT may not use (12 atoms): 10 s on 4 vCPUs (AMD EPYC).", "The learned potential PET-OMat, screening and relaxations of candidate slabs, 4 runs (at most 112 atoms): from 32 s (1 face) to 2.3 min (13 faces) on 16 vCPUs, summing to 5.2 min.", "r²SCAN relaxation in a fixed cell, 5 runs (cell with vacuum): from 41 s (24 atoms, 48 k-points, 6 steps) to 2.7 min (72 atoms, 18 k-points, 6 steps) on 16 vCPUs (AMD EPYC), summing to 6.2 min.", "r²SCAN single point, 10 runs: from 12 s (12 atoms, 1,053 k-points) to 2.8 min (72 atoms, 45 k-points, cell with vacuum) on 16 vCPUs (AMD EPYC), summing to 8.4 min.", "Together these used 5.3 vCPU-hours.", "These runs were for 5 cuts of its faces together."]}}